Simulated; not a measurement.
{"formula": "GeIrSe", "space_group": "P2_1", "property": "spontaneous polarisation and its reversal", "method": {"name": "r²SCAN, with a search for a non-polar structure from which the Berry phase could be followed, at 0 K", "program": "The DFT code, with our own scripts for that search", "known_error": "In our tests on eight crystals a second program repeated the reference's energy within about 4 meV per atom, but those references all had sound paths to their crystals, and lay less than 200 meV per atom above them."}, "notes": ["The reference was relaxed with its symmetry held, and is given with its own axes, origin and order of sites.", "The search went on to far references, which take a large shear, or a shift of over 1.2 Å for some atom or 0.56 Å as a root mean square.", "Of six far references that were found, DFT was given only the two that a learned potential, PET-OMat, chose after relaxing each itself. No value here is the potential's.", "References were sought only in the crystal's primitive cell. An antipolar order that needs a larger cell wasn't tried, and could lie far lower, even below the crystal.", "The values leave out spin–orbit coupling.", "The remaining notes are on the crystal's structure and ground state.", "With spin–orbit coupling a gap in r²SCAN is usually too narrow, so it needn't be nearer the real one than the gap without."], "caution": "Some of these results are doubtful; see the notes after them.", "structure": {"cell": {"a": 6.167, "b": 6.13, "c": 6.267, "beta": 113.92}, "sites": [["Ge", "2a", 0.1481, 0, 0.1285], ["Ge", "2a", 0.345, 0.494, 0.4279], ["Ir", "2a", 0.2708, 0.139, 0.5432], ["Ir", "2a", 0.2771, 0.64, 0.0442], ["Se", "2a", 0.1539, 0.7529, 0.6243], ["Se", "2a", 0.3368, 0.2591, 0.9382]], "relaxed_in": "r²SCAN", "starting_structure": "a calculated one from the Alexandria database"}, "values": {"spontaneous_polarisation_μC_per_cm2": null, "switching_barrier_upper_bound_meV_per_atom": null, "polar_well_depth_upper_bound_meV_per_atom": null, "ideal_switching_field_upper_bound_MV_per_cm": null, "reference_energy_above_the_crystal_meV_per_atom": 322, "reference_structure": {"space_group": "P-1", "cell": {"a": 6.247, "b": 6.3, "c": 6.93, "alpha": 115.93, "beta": 93.75, "gamma": 94.99}, "sites": [["Ge", "1a", 0, 0, 0], ["Ge", "1b", 0, 0, 0.5], ["Ge", "2i", 0.4945, 0.0909, 0.3439], ["Ir", "2i", 0.1682, 0.2581, 0.3243], ["Ir", "2i", 0.3421, 0.2595, 0.7094], ["Se", "2i", 0.2251, 0.6192, 0.6839], ["Se", "2i", 0.2838, 0.4952, 0.121]]}}, "ground_state": {"method": "r²SCAN", "program": "dft", "energy_above_hull_meV_per_atom": 43, "magnetic_order": "none"}, "notes_on_the_results": {"notes": ["No polarisation or barrier is given. The reference is a non-polar structure halfway to the reversed crystal, but it has no gap, or one under 0.15 eV, in r²SCAN (whose gaps are usually too narrow). Each atom is taken straight to a nearby place of its kind in the reversed copy, so routes on which a group turns far, and most on which layers slide, aren't tried.", "The reference lies so high that it says little of how firmly the crystal is polar, and no depth is given for the polar well.", "A far one, in space group P-1, lies 418 meV per atom above the crystal. It gives no polarisation, since it has no gap, or one under 0.15 eV, in r²SCAN (whose gaps are usually too narrow).", "The remaining notes are on the crystal's structure and ground state.", "The crystal lies 43 meV per atom above another structure of this formula, one built by analogy with a form of IrGeAs, in space group P2_1/c.", "At its size, the gap in r²SCAN is typically 20 to 40% too narrow, by our tests, and can be under half the real one."]}, "run_times": {"this_property": ["r²SCAN relaxation, 6 runs (12 atoms): from 29 s (48 k-points, 12 steps) to 48 s (150 k-points, 6 steps) on 16 vCPUs (Intel Xeon), summing to 4.0 min.", "r²SCAN relaxation (12 atoms, 40 k-points, 11 steps): 68 s on 4 vCPUs (Intel Xeon).", "r²SCAN single point, 2 runs (12 atoms): 35 s (336 k-points) and 51 s (392 k-points) on 16 vCPUs (Intel Xeon).", "The learned potential PET-OMat, screening of polarisation-switching paths (12 atoms, 6 paths): 21 s on 4 vCPUs (Intel Xeon).", "r²SCAN relaxation, unconverged (12 atoms, 48 k-points, 30 steps): 3.1 min on 4 vCPUs (Intel Xeon).", "Together these used 1.8 vCPU-hours."]}}